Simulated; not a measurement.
{"formula": "SrCaAl4O8", "space_group": "Imm2", "property": "lattice thermal conductivity", "of": {"temperature_K": 300}, "method": {"name": "the phonons' Boltzmann equation with three-phonon, four-phonon and isotope scattering, and wave-like tunnelling between branches, on forces from r²SCAN", "program": "The DFT code, phono3py 4.13 and FourPhonon 1.3, with our own scripts for the force constants", "known_error": "In our test of r²SCAN near 300 K on 44 crystals that are bonded in three dimensions, it lay typically 13% above single crystals' measured values and 50% above polycrystals', and one in ten was off by a factor of 2."}, "notes": ["Sr and Ca are ordered here on sites with like surroundings, over which a real sample may mix them at random. The conductivity is the ordered model's. Scattering by disorder is left out, so the disordered alloy's may be several times lower, above all where it mixes unlike masses.", "The conductivity is a mean over directions, for the perfect lattice as it is at 0 K, whether or not that survives to this temperature.", "The force constants were fitted to the forces in 100 randomly displaced supercells, with Born charges found by perturbation theory with r²SCAN.", "The strongest bonds set the cubic forces' share, which says little of a loosely held atom.", "The carriers' medians are weighted by the heat that each mode carries, and that of the free path needn't be the product of the other two. These medians follow whichever modes still carry the heat, so more scattering can raise them.", "Branches are counted from the lowest at each wavevector.", "The phonons' mesh has 630 wavevectors, and a listed mode's share of the heat is that of all its equivalent wavevectors together. The modes nearest Γ also stand for the longer waves that the mesh misses, so their shares, and those of the lowest frequencies, depend on the mesh.", "Tunnelling between branches is in the conductivity, and is left out of the shares of the heat and of the medians.", "An element's sites are numbered in the order in which the structure lists them.", "Wavevectors q are in the reciprocal axes of the conventional cell.", "The remaining notes are on the crystal's structure and ground state.", "The gap in r²SCAN is typically 20 to 30% too narrow, by our tests."], "values": {"conductivity_W_per_m_K": 3.5, "conductivity_by_axis_W_per_m_K": {"a": 3.4, "b": 3.4, "c": 3.6}, "isotopically_pure_conductivity_W_per_m_K": 3.5, "conductivity_in_100_nm_grains_W_per_m_K": 2.8, "conductivity_by_axis_within_one_100_nm_grain_W_per_m_K": {"a": 2.8, "b": 2.8, "c": 2.7}, "frequency_below_which_heat_is_carried_in_100_nm_grains_cm-1": {"50%": 122, "90%": 542}, "percent_of_heat_by_the_lowest_three_branches_in_100_nm_grains": 46, "lattice_thermal_diffusivity_mm2_per_s": 1.5, "isochoric_heat_capacity_MJ_per_m3_K": 2.26, "heat_carriers": {"median_free_path_nm": 15, "median_speed_km_per_s": 3.0, "median_lifetime_ps": 4.7, "percent_of_heat_capacity_that_carries_half_the_heat": 0.94}, "frequency_below_which_heat_is_carried_cm-1": {"50%": 70, "90%": 428}, "percent_of_heat_by_frequency_cm-1": {"0 to 100": 59, "100 to 200": 14, "200 to 300": 8, "300 to 400": 8, "400 to 500": 3, "500 to 600": 2, "600 to 700": 2, "over 700": 5}, "percent_of_heat_by_branch": {"1": 17, "2": 23, "3": 18, "4": 2, "5": 1, "6": 3, "7 to 42": 36}, "modes_that_carry_the_most_heat": [{"branch": 3, "at": "q = (0, 0, 1/9)", "equivalent_wavevectors": 2, "frequency_cm-1": 55, "speed_km_per_s": 6.9, "lifetime_ps": 18, "percent_of_heat": 4.3}, {"branch": 2, "at": "q = (0, 0, 1/9)", "equivalent_wavevectors": 2, "frequency_cm-1": 30, "speed_km_per_s": 4.0, "lifetime_ps": 38, "percent_of_heat": 3.0}, {"branch": 2, "at": "q = (0, 1/5, 0)", "equivalent_wavevectors": 2, "frequency_cm-1": 31, "speed_km_per_s": 4.0, "lifetime_ps": 35, "percent_of_heat": 2.8}, {"branch": 3, "at": "q = (1/7, 0, 1/9)", "equivalent_wavevectors": 4, "frequency_cm-1": 62, "speed_km_per_s": 5.9, "lifetime_ps": 9.6, "percent_of_heat": 2.6}, {"branch": 3, "at": "q = (1/7, 0, 0)", "equivalent_wavevectors": 2, "frequency_cm-1": 42, "speed_km_per_s": 6.8, "lifetime_ps": 16, "percent_of_heat": 2.6}, {"branch": 3, "at": "q = (0, 1/5, 0)", "equivalent_wavevectors": 2, "frequency_cm-1": 54, "speed_km_per_s": 6.6, "lifetime_ps": 12, "percent_of_heat": 2.5}, {"branch": 1, "at": "q = (1/7, 1/5, 0)", "equivalent_wavevectors": 4, "frequency_cm-1": 38, "speed_km_per_s": 3.9, "lifetime_ps": 18, "percent_of_heat": 2.1}, {"branch": 1, "at": "q = (1/7, 1/5, 1/9)", "equivalent_wavevectors": 8, "frequency_cm-1": 44, "speed_km_per_s": 3.5, "lifetime_ps": 12, "percent_of_heat": 2.1}], "heat_capacity_weighted_anharmonic_linewidth_percent_of_frequency": 2.4, "cubic_forces_at_classical_thermal_displacements_percent_of_harmonic": 15, "four_phonon_percent_of_heat_carrying_phonons_scattering": 13, "tunnelling_percent_of_conductivity": 14}, "structure": {"cell": {"a": 7.99, "b": 8.928, "c": 4.985}, "sites": [["Sr", "2a", 0, 0, 0], ["Ca", "2b", 0, 0.5, 0.4485], ["Al", "8e", 0.2084, 0.3336, 0.9738], ["O", "4c", 0.1969, 0, 0.5865], ["O", "4d", 0, 0.3309, 0.0776], ["O", "8e", 0.2127, 0.3308, 0.6204]], "relaxed_in": "r²SCAN", "starting_structure": "a calculated one, made by putting other elements into a structure from the Materials Project or the Crystallography Open Database and relaxing it with the learned potential PET-OMat"}, "ground_state": {"method": "r²SCAN", "program": "dft", "energy_above_hull_meV_per_atom": 7, "magnetic_order": "none"}, "notes_on_the_results": {"notes": ["The conductivity would be 15% higher without four-phonon scattering, and unchanged in the relaxation-time approximation.", "Our own correction for the longest sound waves, which phono3py's mesh samples poorly, gives 13% of the conductivity.", "The grains' walls are taken to scatter every phonon. The conductivity in grains includes 0.50 W/(m K) of tunnelling, which was calculated again with the walls' scattering added to the modes' widths. The values by axis within one grain include tunnelling.", "Tunnelling isn't calculated again for the mean values without four-phonon scattering and with one isotope of each element, but is held at 0.50 W/(m K).", "By the fitted force constants, the lowest optical mode at Γ is 88 cm⁻¹, moving the atoms mostly along b, with 67% of its kinetic energy on Sr and 20% on O (16% on O2); and the lowest mode of the waves that double the cell, at q = (0, 1/2, 1/2), is 62 cm⁻¹, with 60% of its kinetic energy on Sr and 30% on O (15% on O2). A mode can be low because its atoms are heavy, so these shares needn't show which atom is held most loosely.", "A separate calculation of its harmonic spectrum, by frozen waves, found no imaginary mode at its own wavevectors."]}, "run_times": {"this_property": ["Drawing of randomly displaced supercells: 2 s on 4 vCPUs (Intel Xeon).", "r²SCAN single point, 72 runs: from 10 s (42 atoms, 4 k-points) to 23 s (70 atoms, 4 k-points) on 4 vCPUs (AMD EPYC), summing to 20 min.", "r²SCAN single point, 32 runs: from 8 s (70 atoms, 6 k-points) to 15 s (70 atoms, 2×2×2 k-mesh) on 16 vCPUs (AMD EPYC), summing to 5.3 min.", "r²SCAN DFPT permittivity and Born charges with their ground state (14 atoms, 72 k-points, further k-points of its own for the field's response): 11 s on 16 vCPUs (AMD EPYC).", "phono3py and FourPhonon, phonon Boltzmann transport with three-phonon scattering and randomly sampled four-phonon processes, after a fit of force constants to given forces (14 atoms, 630 three-phonon q-points): 5.5 min on 16 vCPUs (AMD EPYC).", "Together these used 4.3 vCPU-hours."]}}